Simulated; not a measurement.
{"formula": "NiIr5", "space_group": "Cm", "property": "altermagnetism and spin splitting", "method": {"name": "r²SCAN", "program": "dft", "known_error": "Its classing of a given order agreed with a second analysis for all 137 antiferromagnets in our tests, so it is as sure as the calculated order and structure."}, "notes": ["The values leave out spin–orbit coupling.", "The remaining notes are on the crystal's structure and ground state.", "r²SCAN can give a metal moments that are too large, or that the real one lacks, and can choose the wrong order."], "values": {"is_altermagnet": false, "largest_spin_moment_within_a_sphere_μB": 0.76}, "structure": {"cell": {"a": 9.843, "b": 2.717, "c": 6.384, "beta": 104.71}, "sites": [["Ni", "2a", 0, 0, 0], ["Ir", "2a", 0.0562, 0, 0.6151], ["Ir", "2a", 0.3341, 0, 0.6731], ["Ir", "2a", 0.3872, 0, 0.275], ["Ir", "2a", 0.6642, 0, 0.3301], ["Ir", "2a", 0.7209, 0, 0.9467]], "relaxed_in": "r²SCAN", "starting_structure": "a calculated one from the Alexandria database"}, "ground_state": {"method": "r²SCAN", "program": "dft", "energy_above_hull_meV_per_atom": 78, "magnetic_order": "antiferromagnetic"}, "notes_on_the_results": {"notes": ["In the calculated order, spins are parallel out to 5.43 Å, and opposed in 1/3 of the Ni–Ni pairs at 6.39 Å and in all at 6.94 Å. The real crystal's pattern can be another.", "It isn't an altermagnet, since a translation takes one spin's atoms to the other's, which makes the two spins' bands the same at every k-point. None of the orders that were searched is one.", "The remaining notes are on the crystal's structure and ground state.", "Another structure of this formula, one from Alexandria in space group Pmmn, lies 40 meV per atom below the crystal."]}}